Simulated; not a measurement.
{"material": "amorphous Si₄₆Sn₁₅Te₃₉", "family": "selector and phase-change alloys", "design": {"base": "Si", "second": "Te", "second_percent": 39, "third": "Sn", "third_percent": 15, "fourth": null, "fourth_percent": 0}, "nominal_atomic_percent": {"Si": 46.0, "Sn": 15.0, "Te": 39.0}, "method": "A learned potential (a NEP) cooled 6 melts of about 100 atoms (starting temperature 1200 K) at 0.7 K/ps, under 0.3 GPa, and another, PET-MAD, annealed them. r²SCAN+rVV10 then relaxed each glass's atoms and volume at 0 K. The melts were cooled under a load, which was chosen to bring six trial glasses near their measured densities. So fast a quench leaves more disorder than a real glass has, and the composition may really crystallise or unmix. The cells were relaxed in r²SCAN+rVV10 at one k-point, without spin, first by VASP and then more tightly by our DFT code, which moved a cell's atoms by up to 2.01 Å. The density, the neighbours, the spectrum and HSE06's levels are our DFT code's, of the cells as it left them. The moduli, the formation energy and any dielectric constant are VASP's, of the cells as VASP had left them. A cell counts as relaxed if no force is over 0.15 eV/Å. A learned potential proposes how the ions follow a strain or a field, and directions in which it slides are pinned. That can leave one cell's modulus a fifth too high. The moduli are Voigt's averages, an upper bound. Neighbours are counted within 0.4 Å of the sum of their covalent radii but not across four-membered rings, and their means are over the atoms. The mean bond length averages each kind of bond's median. The formation energy is from the elements' crystals and molecules, whose runs had their own cutoff and k-meshes, with no correction. The electrons' responses are plain r²SCAN's. The spectrum is our DFT code's, of independent electrons on a 2×2×2 mesh, with the empty bands raised by HSE06's shift. Tauc's line is fitted where α is 100,000 to 400,000 per cm. The index is at 1550 nm, from that spectrum alone. The index leaves out the defects' absorption, below the Tauc gap or under 0.25 eV in r²SCAN. From that cut up to the foot of the range of Tauc's fit, or to 0.2 eV above the cut if that is higher, ε₂ is capped by a curve of Tauc's form, (1 − cut/E)², which is scaled to meet the spectrum there, so that ε₂ falls to zero with no step. That shape is a choice. The index's standard error holds the cut and the cap still. A nearly gapless cell's index can be a fifth from the others'. The gap between a cell's HSE06 levels is left out where its gap at Γ in r²SCAN+rVV10 is under 0.25 eV, as such a cell may have a lower state with spin. In plain r²SCAN the mean gap of the cells whose HSE06 gaps are given is 0.59 eV at Γ, but 0.42 eV on the spectrum's mesh, so a gap at Γ can overstate a cell's band gap.", "check_against_measurements": {"summary": "Against measurements on chalcogenide films and glasses, this method's mean error, and its root-mean-square error in a change, were: density 3% low and 4% (32 cases, and 1 with no value); Young's modulus 14% low and 20% (32 cases); index 7% high and 11% (18 cases); dielectric constant κ 4% high and 24% (8 cases, and 2 with no value); Tauc gap 22% low and 29% (27 cases). Over amorphous materials of all sorts, they were 1% high and 2% for 50 bond lengths, and 1% high and 13% for 53 coordination numbers. Between like materials the Tauc gap did no better than predicting no change. There were too few cases to judge dielectric constant κ. No formation energy or thermal conductivity was compared. The check didn't have the cap on the spectrum, or our DFT code's relaxation, spectra and levels, so the errors with those are untested.", "properties": {"density": {"bar": "met", "least_change_taken_as_resolved": "10%"}, "Young's modulus": {"bar": "missed, with an error in a change of 20%, against a bar of 13% and 44% for predicting no change", "least_change_taken_as_resolved": "22%"}, "refractive index": {"bar": "missed, with an error in a change of 11%, against a bar of 3.5% and 22% for predicting no change", "least_change_taken_as_resolved": "13%"}, "mean bond length": {"bar": "missed, with an error in a change of 2.7% among films, against a bar of 2% and 22% for predicting no change", "least_change_taken_as_resolved": "4%"}, "mean coordination number": {"bar": "missed, with an error in a change of 13% (15% among films), against a bar of 10% and 69% for predicting no change", "least_change_taken_as_resolved": "17%"}}, "failed": {"Tauc gap, between like materials": "an error in a change of 29%, against a bar of 9% and 24% for predicting no change"}}, "density_g_per_cm3": {"mean": 4.549, "standard_error": 0.018, "cells": 6}, "youngs_modulus_gpa": null, "refractive_index": {"mean": 3.829, "standard_error": 0.02, "cells": 6}, "static_dielectric_constant": {"mean": 19.763, "standard_error": 0.607, "cells": 2}, "tauc_gap_ev": {"mean": 0.835, "standard_error": 0.025, "cells": 6}, "mean_coordination": {"mean": 3.187, "standard_error": 0.021, "cells": 6}, "mean_bond_length_angstrom": {"mean": 2.59, "standard_error": 0.003, "cells": 6}, "formation_energy_ev_per_atom": {"mean": 0.029, "standard_error": 0.002, "cells": 6}, "reuss_lower_bound_on_youngs_modulus_gpa": null, "neighbours": {"Si": {"Si": {"number": 2.696, "median_distance_angstrom": 2.361}, "Sn": {"number": 0.123, "median_distance_angstrom": 2.727}, "Te": {"number": 1.163, "median_distance_angstrom": 2.549}}, "Sn": {"Si": {"number": 0.378, "median_distance_angstrom": 2.727}, "Sn": {"number": 0.2, "median_distance_angstrom": 3.078}, "Te": {"number": 2.433, "median_distance_angstrom": 2.997}}, "Te": {"Si": {"number": 1.372, "median_distance_angstrom": 2.549}, "Sn": {"number": 0.936, "median_distance_angstrom": 2.997}}}, "spectrum": {"note": "Near and below the gap it includes the defect states that so fast a quench leaves. There one cell's transition can dominate, and so coarse a mesh can exaggerate it. Points that those lowest transitions dominate are left out.", "photon_energy_ev": [0.8, 1.3, 1.8, 2.3, 2.8, 3.3, 3.8], "epsilon_2": [1.382, 4.379, 7.716, 10.793, 13.419, 15.413, 16.269]}, "each_cells_hse06_gap_between_levels_at_gamma_ev": [0.598, 0.949, 0.964, null, 1.116, 0.492], "hse06_shift_of_the_spectrum_ev": 0.28, "each_cells_refractive_index": [3.862, 3.741, 3.799, 3.852, 3.85, 3.869], "notes_on_the_results": {"why_null": "Values of youngs_modulus_gpa and reuss_lower_bound_on_youngs_modulus_gpa that aren't known to be sound are left out.", "remarks": ["Cell 3 gave no response to a field. As VASP had left it, its Born charges missed their sum rule by over 0.1 e an atom, as a stalled run's can, and it is left out.", "Cell 4 gave no response to a field. As VASP had left it, its gap in r²SCAN is under 0.25 eV, which is too narrow for a finite field.", "HSE06's highest filled and lowest empty levels at Γ may be a defect's.", "HSE06's shift is how much further apart it puts the six levels on each side of the gap, on average, than r²SCAN does.", "Tauc's line is fitted to the cells' mean r²SCAN spectrum of independent electrons, raised by HSE06's shift, where α is 100,000 to 400,000 cm⁻¹.", "The cells that have a spectrum have a mean density of 4.549 g/cm³.", "The index depends on the place and the shape of its cut. With a linear ramp from 0.2 eV below the cut to 0.2 eV above it, in place of the cap, it would be 3.946."]}, "run_times": ["melt and quench on a learned NEP in LAMMPS, and an anneal on PET-MAD-S 1.6, 6 runs (100 atoms): 1,338 to 1,369 s each on 4 vCPUs (AMD EPYC).", "r²SCAN+rVV10 relaxation in our DFT code, 6 runs (100 atoms): 47 to 151 s each on 8 vCPUs (AMD EPYC).", "r²SCAN optical spectrum and HSE06 levels in our DFT code, 6 runs (100 atoms): 89 to 190 s each on 16 vCPUs (AMD EPYC, Intel Xeon)."]}